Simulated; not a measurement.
{"formula": "Cs3As2", "space_group": "C2/c", "property": "orbital make-up of the electronic states", "method": {"name": "r²SCAN+rVV10, with Löwdin's projections of the states", "program": "our DFT code", "known_error": "In our tests on 61 crystals, our DFT code and VASP agreed within 0.05 eV on a centre and 1 point on a share nine times in ten, but another choice of orbitals often changes a share by 10 to 60% of itself, and typically moves a centre by 0.1 eV, or by 0.3 for an early metal's d and 0.7 for a metal's p."}, "notes": ["Our DFT code projects the states on free atoms' orbitals, made orthogonal by Löwdin's method, and our own script averages over energy, so counts and shares are approximate.", "A shell's centre is the mean energy of the middle 80% of its filled states, over all its element's atoms, and its marks are the means around their 10% and 90% points. Its count includes its share of the bonds, so a formally empty shell has one too.", "Energies are from the Fermi level, and states are counted down to −17 eV. A shell may have gaps between its marks, so its centre is a mean and needn't be a level. Weight in a distant band can pull a mark far out, and the centre too.", "Densities of states are of both spins, and are converged to about 5%, except beside narrow peaks and in dips. Those at the Fermi level are averaged over about 0.1 eV, so beside a steep edge they take in its tail.", "The empty d shell of Cs isn't projected on, though those of Ca, Sr and Ba are. So the other atoms' figures take in part of that weight, and can read up to about a fifth higher than they would beside one of those three.", "The rest of the states lies in shells that aren't named, such as most elements' outer s, or in no orbital, as between the atoms. Most metals' empty p shells aren't projected on, so their neighbours' counts and shares take in part of that weight.", "These states are calculated without spin–orbit coupling, which would split Cs 5p."], "caution": "The crystal's structure or ground state is in some doubt; see the notes after the results.", "values": {"filled_shells": {"Cs 5p": {"electrons_per_atom": 5.9, "centre_eV": -10.0, "lower_mark_eV": -10.6, "upper_mark_eV": -9.5}, "As 4s": {"electrons_per_atom": 1.7, "centre_eV": -10.01, "lower_mark_eV": -12.1, "upper_mark_eV": -7.8}, "As 4p": {"electrons_per_atom": 4.2, "centre_eV": -1.82, "lower_mark_eV": -4.7, "upper_mark_eV": -0.3}}, "states_at_the_fermi_level_per_eV_per_atom": 0.47, "mean_states_per_eV_per_atom_in_ranges_from_the_fermi_level": {"−1.5 to 0 eV": 0.4, "−0.3 to 0 eV": 0.66, "0 to 0.3 eV": 0.64, "0 to 1.5 eV": 0.16}, "shares_at_the_fermi_level_percent": {"As 4p": 83, "the rest": 17}, "states_at_the_fermi_level_per_eV_per_atom_of_its_element": {"As 4s": 0.001, "As 4p": 0.98}}, "structure": {"cell": {"a": 9.262, "b": 9.45, "c": 9.452, "beta": 103.75}, "sites": [["Cs", "4e", 0, 0.1685, 0.25], ["Cs", "8f", 0.2098, 0.4575, 0.981], ["As", "8f", 0.0846, 0.2105, 0.6728]], "relaxed_in": "r²SCAN+rVV10", "starting_structure": "a calculated one, made by putting other elements into a structure from the Materials Project or the Crystallography Open Database and relaxing it with the learned potential PET-OMat"}, "ground_state": {"method": "r²SCAN+rVV10", "program": "our DFT code", "energy_above_hull_meV_per_atom": 2, "magnetic_order": "ferromagnetic", "kind_of_order_is_decided_in_this_method": false}, "notes_on_the_results": {"notes": ["Within 1.5 eV of the Fermi level the density of states, per eV and atom and averaged over about 0.1 eV, is highest (1.01) at −0.35 eV. It stays above half of that from −0.78 to −0.08 eV. Unaveraged, it is under 0.002, as in a gap or a very light band, from about +0.37 to +1.12 eV.", "The remaining notes are on the crystal's structure and ground state.", "DFT often gives a metal weak moments that the real one lacks, so this one's may not be real."]}, "run_times": {"this_property": ["Our DFT code, r²SCAN+rVV10 single point with density of states (10 atoms, 144 k-points, 700-point k-mesh for the density of states, spin-polarised): 2.4 min on 16 vCPUs (Intel Xeon)."]}}